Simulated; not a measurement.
{"material": "amorphous Hf₀.₇Ta₀.₃O₂.₁₅ on 4H-SiC", "family": "amorphous insulators on GaN and silicon carbide", "design": {"channel": "4H-SiC", "host": "Hf", "guest": "Ta", "share": 0.3, "nitrogen": 0}, "what": "one periodic stack of amorphous Hf₀.₇Ta₀.₃O₂.₁₅ and 4H-SiC(0001), with two interfaces", "formula": "Hf19Ta8C120H24O70Si120", "method": "Quenched from the melt with the learned potential PET-MAD, and partly relaxed in r²SCAN with the channel's inner planes held. The barriers use this stack's line-up, HSE06 edges for the channel, and dielectric-dependent PBE0 edges for the vibrating glass. The channel is two mirrored halves, whose backs are capped with hydrogen and face each other across a gap.", "check_against_measurements": {"summary": "Barriers for holes were compared with 18 photoemission values from three groups, mostly of simple oxides on GaN. A change of insulator within one group's values was 0.63 eV off, against 1.03 eV for predicting no change, but among the metal oxides alone it was hardly better than predicting no change. Barriers for electrons failed the same check (1.6 eV off, no better than no change), and oxynitrides, the interface's own dipole and the other properties are unchecked.", "properties": {"barrier for holes": {"bar": "missed, with an error in a change of 0.63 eV, where 0.5 was allowed and predicting no change gives 1.03", "least_change_taken_as_resolved": "0.65 eV"}}, "failed": {"barrier for electrons": "an error in a change of 1.63 eV, against a bar of 0.50 and 1.60 for predicting no change"}}, "known_limit": "Against 12 measured cases on GaN and SiC, ten of this method's conduction edges were within about 0.8 eV, as often high as low. MgO's was about 3 eV too low, and that of an oxide of Al and Ti 1.5 eV too high. So a change in the barrier for electrons between insulators was no better than predicting none.", "caveats": ["By our own rule, a cell is partly crystallised if its cations' strongest Bragg peak is over half a perfect crystal's. Glassy ones have 0.15 to 0.4 of it, and some lie between.", "The hybrid's gaps of these glasses can miss those of real films by about 2 eV either way. Silica's is 9.9 eV against a measured 8.9 (Afanas'ev and Stesmans, 2000), and MgO's barriers on GaN are 2.3 eV for holes and 0.1 for electrons, against a measured 1.2 and 2.8 (Supardan and colleagues, 2019)."], "against_photoemission": "This very pair wasn't compared. In the check's HfO₂ on 4H-SiC, the insulator's conduction edge over the channel's valence edge is 0.23 eV above one group's measured value, and the barrier for holes is 0.57 eV above one group's measured value. This design may miss by another amount.", "quench_ps": 13.8, "partly_crystallised": false, "strongest_bragg_peak_of_the_cations": 0.417, "barriers_ev": {"electrons": 0.506, "holes": 2.126}, "r2scan_gap_at_one_k_point_ev": 2.531, "largest_force_left_ev_angstrom": 0.28, "structure_from_learned_potential": {"lattice_angstrom": [[9.228, 5.328, 0.0], [-9.228, 5.328, 0.0], [0.0, 0.0, 43.169]], "sites_fractional": [["Si", 0.9996, 0.5039, 0.6352], ["Si", 0.1616, 0.8344, 0.636], ["Si", 0.9929, 0.0045, 0.6369], ["Si", 0.1646, 0.3363, 0.6342], ["Si", 0.334, 0.6718, 0.6349], ["Si", 0.3288, 0.1717, 0.6358], ["Si", 0.4968, 0.5012, 0.6352], ["Si", 0.6663, 0.8378, 0.6329], ["Si", 0.4957, 0.0026, 0.6341], ["Si", 0.6617, 0.335, 0.6354], ["Si", 0.83, 0.668, 0.6332], ["Si", 0.8302, 0.1689, 0.6346], ["C", 0.1663, 0.6702, 0.6208], ["C", 0.3282, 0.0027, 0.6216], ["C", 0.162, 0.1677, 0.6206], ["C", 0.3324, 0.5038, 0.6206], ["C", 0.4989, 0.8369, 0.6194], ["C", 0.4962, 0.335, 0.6201], ["C", 0.6639, 0.6681, 0.6204], ["C", 0.8305, 0.0029, 0.6193], ["C", 0.6632, 0.1694, 0.6207], ["C", 0.8314, 0.5012, 0.6203], ["C", 0.9966, 0.837, 0.6212], ["C", 0.9983, 0.3372, 0.6207], ["Si", 0.1667, 0.6672, 0.5768], ["Si", 0.3321, 0.0005, 0.5771], ["Si", 0.1657, 0.1665, 0.5769], ["Si", 0.3332, 0.5006, 0.5767], ["Si", 0.4999, 0.8341, 0.5761], ["Si", 0.499, 0.3333, 0.5767], ["Si", 0.6661, 0.6666, 0.5763], ["Si", 0.8332, 0.0006, 0.5763], ["Si", 0.666, 0.1671, 0.5767], ["Si", 0.833, 0.4999, 0.5765], ["Si", 0.9997, 0.8344, 0.5769], ["Si", 0.9998, 0.3341, 0.5767], ["C", 0.1667, 0.5, 0.562], ["C", 0.3333, 0.8333, 0.562], ["C", 0.1667, 1.0, 0.562], ["C", 0.3333, 0.3333, 0.562], ["C", 0.5, 0.6667, 0.562], ["C", 0.5, 0.1667, 0.562], ["C", 0.6667, 0.5, 0.562], ["C", 0.8333, 0.8333, 0.562], ["C", 0.6667, 1.0, 0.562], ["C", 0.8333, 0.3333, 0.562], ["C", 0.0, 0.6667, 0.562], ["C", 0.0, 0.1667, 0.562], ["Si", 0.1667, 0.5, 0.5182], ["Si", 0.3333, 0.8333, 0.5182], ["Si", 0.1667, 1.0, 0.5182], ["Si", 0.3333, 0.3333, 0.5182], ["Si", 0.5, 0.6667, 0.5182], ["Si", 0.5, 0.1667, 0.5182], ["Si", 0.6667, 0.5, 0.5182], ["Si", 0.8333, 0.8333, 0.5182], ["Si", 0.6667, 1.0, 0.5182], ["Si", 0.8333, 0.3333, 0.5182], ["Si", 0.0, 0.6667, 0.5182], ["Si", 0.0, 0.1667, 0.5182], ["C", 0.1667, 0.6667, 0.5035], ["C", 0.3333, 0.0, 0.5035], ["C", 0.1667, 0.1667, 0.5035], ["C", 0.3333, 0.5, 0.5035], ["C", 0.5, 0.8333, 0.5035], ["C", 0.5, 0.3333, 0.5035], ["C", 0.6667, 0.6667, 0.5035], ["C", 0.8333, 0.0, 0.5035], ["C", 0.6667, 0.1667, 0.5035], ["C", 0.8333, 0.5, 0.5035], ["C", 0.0, 0.8333, 0.5035], ["C", 0.0, 0.3333, 0.5035], ["Si", 0.1667, 0.6667, 0.4598], ["Si", 0.3333, 0.0, 0.4598], ["Si", 0.1667, 0.1667, 0.4598], ["Si", 0.3333, 0.5, 0.4598], ["Si", 0.5, 0.8333, 0.4598], ["Si", 0.5, 0.3333, 0.4598], ["Si", 0.6667, 0.6667, 0.4598], ["Si", 0.8333, 0.0, 0.4598], ["Si", 0.6667, 0.1667, 0.4598], ["Si", 0.8333, 0.5, 0.4598], ["Si", 0.0, 0.8333, 0.4598], ["Si", 0.0, 0.3333, 0.4598], ["C", 1.0, 0.5, 0.4454], ["C", 0.1667, 0.8333, 0.4454], ["C", 0.0, 0.0, 0.4454], ["C", 0.1667, 0.3333, 0.4454], ["C", 0.3333, 0.6667, 0.4454], ["C", 0.3333, 0.1667, 0.4454], ["C", 0.5, 0.5, 0.4454], ["C", 0.6667, 0.8333, 0.4454], ["C", 0.5, 1.0, 0.4454], ["C", 0.6667, 0.3333, 0.4454], ["C", 0.8333, 0.6667, 0.4454], ["C", 0.8333, 0.1667, 0.4454], ["Si", 1.0, 0.5, 0.4015], ["Si", 0.1667, 0.8333, 0.4015], ["Si", 0.0, 0.0, 0.4015], ["Si", 0.1667, 0.3333, 0.4015], ["Si", 0.3333, 0.6667, 0.4015], ["Si", 0.3333, 0.1667, 0.4015], ["Si", 0.5, 0.5, 0.4015], ["Si", 0.6667, 0.8333, 0.4015], ["Si", 0.5, 1.0, 0.4015], ["Si", 0.6667, 0.3333, 0.4015], ["Si", 0.8333, 0.6667, 0.4015], ["Si", 0.8333, 0.1667, 0.4015], ["C", 0.1667, 0.6667, 0.3869], ["C", 0.3333, 0.0, 0.3869], ["C", 0.1667, 0.1667, 0.3869], ["C", 0.3333, 0.5, 0.3869], ["C", 0.5, 0.8333, 0.3869], ["C", 0.5, 0.3333, 0.3869], ["C", 0.6667, 0.6667, 0.3869], ["C", 0.8333, 0.0, 0.3869], ["C", 0.6667, 0.1667, 0.3869], ["C", 0.8333, 0.5, 0.3869], ["C", 0.0, 0.8333, 0.3869], ["C", 0.0, 0.3333, 0.3869], ["H", 0.1667, 0.6667, 0.3621], ["H", 0.3333, 0.0, 0.3621], ["H", 0.1667, 0.1667, 0.3621], ["H", 0.3333, 0.5, 0.3621], ["H", 0.5, 0.8333, 0.3621], ["H", 0.5, 0.3333, 0.3621], ["H", 0.6667, 0.6667, 0.3621], ["H", 0.8333, 0.0, 0.3621], ["H", 0.6667, 0.1667, 0.3621], ["H", 0.8333, 0.5, 0.3621], ["H", 0.0, 0.8333, 0.3621], ["H", 0.0, 0.3333, 0.3621], ["Si", 0.0023, 0.4996, 0.0005], ["Si", 0.1705, 0.8324, 0.0023], ["Si", 0.0096, 0.9998, 0.9998], ["Si", 0.168, 0.3365, 0.0001], ["Si", 0.3318, 0.6655, 0.9991], ["Si", 0.3389, 0.1708, 0.9995], ["Si", 0.5062, 0.5008, 0.9991], ["Si", 0.6688, 0.8313, 0.0011], ["Si", 0.5066, 0.9991, 0.9981], ["Si", 0.669, 0.3315, 0.0006], ["Si", 0.8414, 0.671, 0.0009], ["Si", 0.8345, 0.1626, 0.9978], ["C", 0.1685, 0.6658, 0.0158], ["C", 0.3395, 0.0032, 0.0133], ["C", 0.1715, 0.1698, 0.0139], ["C", 0.3378, 0.5006, 0.0135], ["C", 0.5011, 0.8314, 0.0142], ["C", 0.5031, 0.3345, 0.0145], ["C", 0.6706, 0.6659, 0.0146], ["C", 0.839, 0.9984, 0.0137], ["C", 0.6704, 0.1658, 0.0141], ["C", 0.835, 0.5007, 0.0141], ["C", 0.0048, 0.8347, 0.0159], ["C", 0.9998, 0.3306, 0.0143], ["Si", 0.1671, 0.6663, 0.0587], ["Si", 0.3352, 0.0012, 0.0578], ["Si", 0.1674, 0.1674, 0.0581], ["Si", 0.3343, 0.5002, 0.0578], ["Si", 0.4999, 0.8331, 0.058], ["Si", 0.5001, 0.3335, 0.0583], ["Si", 0.667, 0.6663, 0.0584], ["Si", 0.8346, 0.0001, 0.0578], ["Si", 0.6675, 0.1663, 0.0578], ["Si", 0.8335, 0.5, 0.0582], ["Si", 0.0003, 0.8336, 0.059], ["Si", 0.9995, 0.3324, 0.058], ["C", 0.1667, 0.5, 0.0728], ["C", 0.3333, 0.8333, 0.0728], ["C", 0.1667, 1.0, 0.0728], ["C", 0.3333, 0.3333, 0.0728], ["C", 0.5, 0.6667, 0.0728], ["C", 0.5, 0.1667, 0.0728], ["C", 0.6667, 0.5, 0.0728], ["C", 0.8333, 0.8333, 0.0728], ["C", 0.6667, 1.0, 0.0728], ["C", 0.8333, 0.3333, 0.0728], ["C", 0.0, 0.6667, 0.0728], ["C", 0.0, 0.1667, 0.0728], ["Si", 0.1667, 0.5, 0.1167], ["Si", 0.3333, 0.8333, 0.1167], ["Si", 0.1667, 1.0, 0.1167], ["Si", 0.3333, 0.3333, 0.1167], ["Si", 0.5, 0.6667, 0.1167], ["Si", 0.5, 0.1667, 0.1167], ["Si", 0.6667, 0.5, 0.1167], ["Si", 0.8333, 0.8333, 0.1167], ["Si", 0.6667, 1.0, 0.1167], ["Si", 0.8333, 0.3333, 0.1167], ["Si", 0.0, 0.6667, 0.1167], ["Si", 0.0, 0.1667, 0.1167], ["C", 0.1667, 0.6667, 0.1313], ["C", 0.3333, 0.0, 0.1313], ["C", 0.1667, 0.1667, 0.1313], ["C", 0.3333, 0.5, 0.1313], ["C", 0.5, 0.8333, 0.1313], ["C", 0.5, 0.3333, 0.1313], ["C", 0.6667, 0.6667, 0.1313], ["C", 0.8333, 0.0, 0.1313], ["C", 0.6667, 0.1667, 0.1313], ["C", 0.8333, 0.5, 0.1313], ["C", 0.0, 0.8333, 0.1313], ["C", 0.0, 0.3333, 0.1313], ["Si", 0.1667, 0.6667, 0.175], ["Si", 0.3333, 0.0, 0.175], ["Si", 0.1667, 0.1667, 0.175], ["Si", 0.3333, 0.5, 0.175], ["Si", 0.5, 0.8333, 0.175], ["Si", 0.5, 0.3333, 0.175], ["Si", 0.6667, 0.6667, 0.175], ["Si", 0.8333, 0.0, 0.175], ["Si", 0.6667, 0.1667, 0.175], ["Si", 0.8333, 0.5, 0.175], ["Si", 0.0, 0.8333, 0.175], ["Si", 0.0, 0.3333, 0.175], ["C", 1.0, 0.5, 0.1894], ["C", 0.1667, 0.8333, 0.1894], ["C", 0.0, 0.0, 0.1894], ["C", 0.1667, 0.3333, 0.1894], ["C", 0.3333, 0.6667, 0.1894], ["C", 0.3333, 0.1667, 0.1894], ["C", 0.5, 0.5, 0.1894], ["C", 0.6667, 0.8333, 0.1894], ["C", 0.5, 1.0, 0.1894], ["C", 0.6667, 0.3333, 0.1894], ["C", 0.8333, 0.6667, 0.1894], ["C", 0.8333, 0.1667, 0.1894], ["Si", 1.0, 0.5, 0.2333], ["Si", 0.1667, 0.8333, 0.2333], ["Si", 0.0, 0.0, 0.2333], ["Si", 0.1667, 0.3333, 0.2333], ["Si", 0.3333, 0.6667, 0.2333], ["Si", 0.3333, 0.1667, 0.2333], ["Si", 0.5, 0.5, 0.2333], ["Si", 0.6667, 0.8333, 0.2333], ["Si", 0.5, 1.0, 0.2333], ["Si", 0.6667, 0.3333, 0.2333], ["Si", 0.8333, 0.6667, 0.2333], ["Si", 0.8333, 0.1667, 0.2333], ["C", 0.1667, 0.6667, 0.2479], ["C", 0.3333, 0.0, 0.2479], ["C", 0.1667, 0.1667, 0.2479], ["C", 0.3333, 0.5, 0.2479], ["C", 0.5, 0.8333, 0.2479], ["C", 0.5, 0.3333, 0.2479], ["C", 0.6667, 0.6667, 0.2479], ["C", 0.8333, 0.0, 0.2479], ["C", 0.6667, 0.1667, 0.2479], ["C", 0.8333, 0.5, 0.2479], ["C", 0.0, 0.8333, 0.2479], ["C", 0.0, 0.3333, 0.2479], ["H", 0.1667, 0.6667, 0.2727], ["H", 0.3333, 0.0, 0.2727], ["H", 0.1667, 0.1667, 0.2727], ["H", 0.3333, 0.5, 0.2727], ["H", 0.5, 0.8333, 0.2727], ["H", 0.5, 0.3333, 0.2727], ["H", 0.6667, 0.6667, 0.2727], ["H", 0.8333, 0.0, 0.2727], ["H", 0.6667, 0.1667, 0.2727], ["H", 0.8333, 0.5, 0.2727], ["H", 0.0, 0.8333, 0.2727], ["H", 0.0, 0.3333, 0.2727], ["O", 0.8284, 0.514, 0.7222], ["O", 0.173, 0.3401, 0.672], ["O", 0.7609, 0.7622, 0.8437], ["Hf", 0.0941, 0.3801, 0.7613], ["O", 0.2804, 0.5707, 0.7826], ["O", 0.8901, 0.7468, 0.9036], ["Hf", 0.4488, 0.2909, 0.8204], ["O", 0.991, 0.7934, 0.7318], ["O", 0.6607, 0.838, 0.6719], ["O", 0.6667, 0.8205, 0.9626], ["O", 0.6771, 0.4873, 0.9107], ["O", 0.1273, 0.3118, 0.9015], ["O", 0.6534, 0.3448, 0.6727], ["O", 0.8564, 0.6959, 0.9625], ["Ta", 0.524, 0.3086, 0.93], ["Hf", 0.6675, 0.9775, 0.9318], ["Hf", 0.4017, 0.9828, 0.8799], ["O", 0.2499, 0.9655, 0.9091], ["O", 0.626, 0.3269, 0.799], ["O", 0.9288, 0.5903, 0.8494], ["O", 0.4776, 0.4751, 0.7928], ["Hf", 0.6362, 0.4732, 0.7037], ["Ta", 0.0941, 0.1037, 0.8167], ["O", 0.0573, 0.9335, 0.8463], ["O", 0.6017, 0.7595, 0.7867], ["O", 0.3464, 0.1936, 0.9603], ["Ta", 0.8452, 0.7877, 0.7565], ["O", 0.0016, 0.5236, 0.6734], ["O", 0.9443, 0.2798, 0.7311], ["Hf", 0.4529, 0.5708, 0.7535], ["Hf", 0.7935, 0.3059, 0.8062], ["O", 0.9476, 0.4078, 0.9048], ["O", 0.6641, 0.6478, 0.7342], ["Hf", 0.1552, 0.5213, 0.9313], ["O", 0.4843, 0.9877, 0.6722], ["Hf", 0.316, 0.4439, 0.8729], ["O", 0.4373, 0.1081, 0.8409], ["O", 0.7864, 0.6494, 0.7906], ["Hf", 0.8981, 0.1014, 0.7077], ["O", 0.0468, 0.0161, 0.9068], ["Hf", 0.3144, 0.9477, 0.8077], ["O", 0.3218, 0.1889, 0.6737], ["Hf", 0.8749, 0.9276, 0.8781], ["Ta", 0.5786, 0.6363, 0.8229], ["O", 0.2651, 0.4523, 0.7299], ["O", 0.0437, 0.0041, 0.9619], ["Hf", 0.9465, 0.2657, 0.8734], ["O", 0.8287, 0.0815, 0.8973], ["O", 0.522, 0.9926, 0.9609], ["Ta", 0.2723, 0.295, 0.7031], ["O", 0.4526, 0.3765, 0.7292], ["O", 0.4142, 0.6315, 0.8391], ["Hf", 0.9486, 0.7487, 0.8218], ["Ta", 0.5187, 0.8533, 0.6944], ["O", 0.3079, 0.8211, 0.8447], ["O", 0.0063, 0.4973, 0.9636], ["O", 0.446, 0.94, 0.7791], ["O", 0.8236, 0.6564, 0.6728], ["O", 0.8214, 0.1382, 0.9606], ["O", 0.2748, 0.1129, 0.7967], ["Ta", 0.974, 0.6598, 0.6975], ["O", 0.3666, 0.321, 0.9079], ["O", 0.0017, 0.4533, 0.7938], ["O", 0.6934, 0.8132, 0.9056], ["O", 0.5293, 0.506, 0.9604], ["O", 0.7986, 0.288, 0.8506], ["O", 0.1634, 0.3407, 0.9612], ["O", 0.1255, 0.7535, 0.8014], ["O", 0.8194, 0.9437, 0.7442], ["O", 0.4703, 0.7572, 0.7337], ["O", 0.9487, 0.1012, 0.8449], ["O", 0.3556, 0.6929, 0.6728], ["O", 0.2491, 0.2546, 0.8416], ["O", 0.5003, 0.4995, 0.6732], ["Hf", 0.175, 0.1957, 0.9319], ["O", 0.1635, 0.8324, 0.9648], ["Ta", 0.0762, 0.8528, 0.9292], ["O", 0.6509, 0.3226, 0.9627], ["O", 0.0811, 0.6785, 0.9137], ["O", 0.7505, 0.1208, 0.7891], ["Hf", 0.8858, 0.5472, 0.8929], ["Hf", 0.6268, 0.9476, 0.7646], ["O", 0.9753, 0.9204, 0.79], ["O", 0.3276, 0.583, 0.9027], ["O", 0.5331, 0.1838, 0.9034], ["Hf", 0.6949, 0.6702, 0.9344], ["O", 0.5248, 0.926, 0.8981], ["O", 0.659, 0.019, 0.7199], ["O", 0.9741, 0.011, 0.6738], ["O", 0.0834, 0.2266, 0.7876], ["Hf", 0.2006, 0.6101, 0.8204], ["O", 0.1348, 0.8144, 0.6737], ["O", 0.8323, 0.1675, 0.6716], ["O", 0.1154, 0.1609, 0.7238], ["O", 0.1357, 0.443, 0.85], ["O", 0.5213, 0.4663, 0.8509], ["O", 0.3082, 0.6504, 0.9621]]}, "structure_after_r2scan": {"lattice_angstrom": [[9.228, 5.328, 0.0], [-9.228, 5.328, 0.0], [0.0, 0.0, 43.169]], "sites_fractional": [["Si", 0.9995, 0.501, 0.6346], ["Si", 0.1611, 0.8315, 0.636], ["Si", 0.9932, 0.0025, 0.637], ["Si", 0.1647, 0.334, 0.6341], ["Si", 0.333, 0.6684, 0.6345], ["Si", 0.3286, 0.1684, 0.6354], ["Si", 0.4968, 0.4982, 0.6352], ["Si", 0.6661, 0.8348, 0.6326], ["Si", 0.4959, 0.9999, 0.6344], ["Si", 0.6616, 0.3315, 0.6348], ["Si", 0.8302, 0.6654, 0.6333], ["Si", 0.8301, 0.1667, 0.6347], ["C", 0.1661, 0.6679, 0.6206], ["C", 0.3284, 0.9999, 0.6218], ["C", 0.1622, 0.1657, 0.6205], ["C", 0.3322, 0.5012, 0.6206], ["C", 0.4987, 0.8344, 0.6194], ["C", 0.4961, 0.3325, 0.62], ["C", 0.664, 0.6656, 0.6205], ["C", 0.8305, 0.0008, 0.6195], ["C", 0.6631, 0.1664, 0.6206], ["C", 0.8312, 0.4991, 0.6202], ["C", 0.9964, 0.835, 0.6214], ["C", 0.9982, 0.3344, 0.6206], ["Si", 0.1667, 0.6669, 0.5767], ["Si", 0.3321, 0.9999, 0.5771], ["Si", 0.1656, 0.166, 0.5769], ["Si", 0.3333, 0.5001, 0.5766], ["Si", 0.4999, 0.8338, 0.5761], ["Si", 0.4989, 0.3329, 0.5766], ["Si", 0.6662, 0.6661, 0.5763], ["Si", 0.8332, 0.0003, 0.5764], ["Si", 0.6659, 0.1664, 0.5767], ["Si", 0.833, 0.4996, 0.5765], ["Si", 0.9995, 0.8341, 0.577], ["Si", 0.9997, 0.3336, 0.5767], ["C", 0.1667, 0.5, 0.562], ["C", 0.3333, 0.8333, 0.562], ["C", 0.1667, 1.0, 0.562], ["C", 0.3333, 0.3333, 0.562], ["C", 0.5, 0.6667, 0.562], ["C", 0.5, 0.1667, 0.562], ["C", 0.6667, 0.5, 0.562], ["C", 0.8333, 0.8333, 0.562], ["C", 0.6667, 1.0, 0.562], ["C", 0.8333, 0.3333, 0.562], ["C", 0.0, 0.6667, 0.562], ["C", 0.0, 0.1667, 0.562], ["Si", 0.1667, 0.5, 0.5182], ["Si", 0.3333, 0.8333, 0.5182], ["Si", 0.1667, 1.0, 0.5182], ["Si", 0.3333, 0.3333, 0.5182], ["Si", 0.5, 0.6667, 0.5182], ["Si", 0.5, 0.1667, 0.5182], ["Si", 0.6667, 0.5, 0.5182], ["Si", 0.8333, 0.8333, 0.5182], ["Si", 0.6667, 1.0, 0.5182], ["Si", 0.8333, 0.3333, 0.5182], ["Si", 0.0, 0.6667, 0.5182], ["Si", 0.0, 0.1667, 0.5182], ["C", 0.1667, 0.6667, 0.5035], ["C", 0.3333, 0.0, 0.5035], ["C", 0.1667, 0.1667, 0.5035], ["C", 0.3333, 0.5, 0.5035], ["C", 0.5, 0.8333, 0.5035], ["C", 0.5, 0.3333, 0.5035], ["C", 0.6667, 0.6667, 0.5035], ["C", 0.8333, 0.0, 0.5035], ["C", 0.6667, 0.1667, 0.5035], ["C", 0.8333, 0.5, 0.5035], ["C", 0.0, 0.8333, 0.5035], ["C", 0.0, 0.3333, 0.5035], ["Si", 0.1667, 0.6667, 0.4598], ["Si", 0.3333, 0.0, 0.4598], ["Si", 0.1667, 0.1667, 0.4598], ["Si", 0.3333, 0.5, 0.4598], ["Si", 0.5, 0.8333, 0.4598], ["Si", 0.5, 0.3333, 0.4598], ["Si", 0.6667, 0.6667, 0.4598], ["Si", 0.8333, 0.0, 0.4598], ["Si", 0.6667, 0.1667, 0.4598], ["Si", 0.8333, 0.5, 0.4598], ["Si", 0.0, 0.8333, 0.4598], ["Si", 0.0, 0.3333, 0.4598], ["C", 1.0, 0.5, 0.4454], ["C", 0.1667, 0.8333, 0.4454], ["C", 0.0, 0.0, 0.4454], ["C", 0.1667, 0.3333, 0.4454], ["C", 0.3333, 0.6667, 0.4454], ["C", 0.3333, 0.1667, 0.4454], ["C", 0.5, 0.5, 0.4454], ["C", 0.6667, 0.8333, 0.4454], ["C", 0.5, 1.0, 0.4454], ["C", 0.6667, 0.3333, 0.4454], ["C", 0.8333, 0.6667, 0.4454], ["C", 0.8333, 0.1667, 0.4454], ["Si", 1.0, 0.5, 0.4015], ["Si", 0.1667, 0.8333, 0.4015], ["Si", 0.0, 0.0, 0.4015], ["Si", 0.1667, 0.3333, 0.4015], ["Si", 0.3333, 0.6667, 0.4015], ["Si", 0.3333, 0.1667, 0.4015], ["Si", 0.5, 0.5, 0.4015], ["Si", 0.6667, 0.8333, 0.4015], ["Si", 0.5, 1.0, 0.4015], ["Si", 0.6667, 0.3333, 0.4015], ["Si", 0.8333, 0.6667, 0.4015], ["Si", 0.8333, 0.1667, 0.4015], ["C", 0.1667, 0.6667, 0.3869], ["C", 0.3333, 0.0, 0.3869], ["C", 0.1667, 0.1667, 0.3869], ["C", 0.3333, 0.5, 0.3869], ["C", 0.5, 0.8333, 0.3869], ["C", 0.5, 0.3333, 0.3869], ["C", 0.6667, 0.6667, 0.3869], ["C", 0.8333, 0.0, 0.3869], ["C", 0.6667, 0.1667, 0.3869], ["C", 0.8333, 0.5, 0.3869], ["C", 0.0, 0.8333, 0.3869], ["C", 0.0, 0.3333, 0.3869], ["H", 0.1667, 0.6667, 0.3621], ["H", 0.3333, 0.0, 0.3621], ["H", 0.1667, 0.1667, 0.3621], ["H", 0.3333, 0.5, 0.3621], ["H", 0.5, 0.8333, 0.3621], ["H", 0.5, 0.3333, 0.3621], ["H", 0.6667, 0.6667, 0.3621], ["H", 0.8333, 0.0, 0.3621], ["H", 0.6667, 0.1667, 0.3621], ["H", 0.8333, 0.5, 0.3621], ["H", 0.0, 0.8333, 0.3621], ["H", 0.0, 0.3333, 0.3621], ["Si", 0.003, 0.4981, 0.9995], ["Si", 0.1681, 0.8326, 0.001], ["Si", 0.0032, 0.0025, 0.0004], ["Si", 0.1691, 0.335, 0.0007], ["Si", 0.3338, 0.6656, 0.0], ["Si", 0.3346, 0.1677, 0.9993], ["Si", 0.5039, 0.4993, 0.9997], ["Si", 0.6686, 0.8297, 0.0019], ["Si", 0.51, 0.9976, 0.9971], ["Si", 0.6651, 0.3291, 0.0001], ["Si", 0.8383, 0.6672, 0.0013], ["Si", 0.8366, 0.1656, 0.9997], ["C", 0.1679, 0.6668, 0.0149], ["C", 0.3394, 0.0008, 0.0119], ["C", 0.1701, 0.1683, 0.0147], ["C", 0.3371, 0.5002, 0.0141], ["C", 0.5014, 0.8309, 0.0144], ["C", 0.5002, 0.3321, 0.0145], ["C", 0.6692, 0.6642, 0.0152], ["C", 0.8348, 0.9985, 0.0149], ["C", 0.6695, 0.1657, 0.014], ["C", 0.8344, 0.4974, 0.0136], ["C", 0.0033, 0.8352, 0.0149], ["C", 0.0019, 0.332, 0.0147], ["Si", 0.1667, 0.6666, 0.0583], ["Si", 0.3352, 0.0005, 0.0574], ["Si", 0.1674, 0.1672, 0.0583], ["Si", 0.3342, 0.5, 0.0581], ["Si", 0.4999, 0.8331, 0.0581], ["Si", 0.4995, 0.333, 0.0582], ["Si", 0.6667, 0.6659, 0.0587], ["Si", 0.8336, 0.9999, 0.0584], ["Si", 0.6669, 0.1661, 0.0578], ["Si", 0.8334, 0.499, 0.0579], ["Si", 0.0004, 0.8338, 0.0585], ["Si", 1.0, 0.3328, 0.0582], ["C", 0.1667, 0.5, 0.0728], ["C", 0.3333, 0.8333, 0.0728], ["C", 0.1667, 1.0, 0.0728], ["C", 0.3333, 0.3333, 0.0728], ["C", 0.5, 0.6667, 0.0728], ["C", 0.5, 0.1667, 0.0728], ["C", 0.6667, 0.5, 0.0728], ["C", 0.8333, 0.8333, 0.0728], ["C", 0.6667, 1.0, 0.0728], ["C", 0.8333, 0.3333, 0.0728], ["C", 0.0, 0.6667, 0.0728], ["C", 0.0, 0.1667, 0.0728], ["Si", 0.1667, 0.5, 0.1167], ["Si", 0.3333, 0.8333, 0.1167], ["Si", 0.1667, 1.0, 0.1167], ["Si", 0.3333, 0.3333, 0.1167], ["Si", 0.5, 0.6667, 0.1167], ["Si", 0.5, 0.1667, 0.1167], ["Si", 0.6667, 0.5, 0.1167], ["Si", 0.8333, 0.8333, 0.1167], ["Si", 0.6667, 1.0, 0.1167], ["Si", 0.8333, 0.3333, 0.1167], ["Si", 0.0, 0.6667, 0.1167], ["Si", 0.0, 0.1667, 0.1167], ["C", 0.1667, 0.6667, 0.1313], ["C", 0.3333, 0.0, 0.1313], ["C", 0.1667, 0.1667, 0.1313], ["C", 0.3333, 0.5, 0.1313], ["C", 0.5, 0.8333, 0.1313], ["C", 0.5, 0.3333, 0.1313], ["C", 0.6667, 0.6667, 0.1313], ["C", 0.8333, 0.0, 0.1313], ["C", 0.6667, 0.1667, 0.1313], ["C", 0.8333, 0.5, 0.1313], ["C", 0.0, 0.8333, 0.1313], ["C", 0.0, 0.3333, 0.1313], ["Si", 0.1667, 0.6667, 0.175], ["Si", 0.3333, 0.0, 0.175], ["Si", 0.1667, 0.1667, 0.175], ["Si", 0.3333, 0.5, 0.175], ["Si", 0.5, 0.8333, 0.175], ["Si", 0.5, 0.3333, 0.175], ["Si", 0.6667, 0.6667, 0.175], ["Si", 0.8333, 0.0, 0.175], ["Si", 0.6667, 0.1667, 0.175], ["Si", 0.8333, 0.5, 0.175], ["Si", 0.0, 0.8333, 0.175], ["Si", 0.0, 0.3333, 0.175], ["C", 1.0, 0.5, 0.1894], ["C", 0.1667, 0.8333, 0.1894], ["C", 0.0, 0.0, 0.1894], ["C", 0.1667, 0.3333, 0.1894], ["C", 0.3333, 0.6667, 0.1894], ["C", 0.3333, 0.1667, 0.1894], ["C", 0.5, 0.5, 0.1894], ["C", 0.6667, 0.8333, 0.1894], ["C", 0.5, 1.0, 0.1894], ["C", 0.6667, 0.3333, 0.1894], ["C", 0.8333, 0.6667, 0.1894], ["C", 0.8333, 0.1667, 0.1894], ["Si", 1.0, 0.5, 0.2333], ["Si", 0.1667, 0.8333, 0.2333], ["Si", 0.0, 0.0, 0.2333], ["Si", 0.1667, 0.3333, 0.2333], ["Si", 0.3333, 0.6667, 0.2333], ["Si", 0.3333, 0.1667, 0.2333], ["Si", 0.5, 0.5, 0.2333], ["Si", 0.6667, 0.8333, 0.2333], ["Si", 0.5, 1.0, 0.2333], ["Si", 0.6667, 0.3333, 0.2333], ["Si", 0.8333, 0.6667, 0.2333], ["Si", 0.8333, 0.1667, 0.2333], ["C", 0.1667, 0.6667, 0.2479], ["C", 0.3333, 0.0, 0.2479], ["C", 0.1667, 0.1667, 0.2479], ["C", 0.3333, 0.5, 0.2479], ["C", 0.5, 0.8333, 0.2479], ["C", 0.5, 0.3333, 0.2479], ["C", 0.6667, 0.6667, 0.2479], ["C", 0.8333, 0.0, 0.2479], ["C", 0.6667, 0.1667, 0.2479], ["C", 0.8333, 0.5, 0.2479], ["C", 0.0, 0.8333, 0.2479], ["C", 0.0, 0.3333, 0.2479], ["H", 0.1667, 0.6667, 0.2727], ["H", 0.3333, 0.0, 0.2727], ["H", 0.1667, 0.1667, 0.2727], ["H", 0.3333, 0.5, 0.2727], ["H", 0.5, 0.8333, 0.2727], ["H", 0.5, 0.3333, 0.2727], ["H", 0.6667, 0.6667, 0.2727], ["H", 0.8333, 0.0, 0.2727], ["H", 0.6667, 0.1667, 0.2727], ["H", 0.8333, 0.5, 0.2727], ["H", 0.0, 0.8333, 0.2727], ["H", 0.0, 0.3333, 0.2727], ["O", 0.8298, 0.5035, 0.7215], ["O", 0.173, 0.3363, 0.6721], ["O", 0.7695, 0.7492, 0.8459], ["Hf", 0.103, 0.3571, 0.7605], ["O", 0.2896, 0.551, 0.7822], ["O", 0.9106, 0.7313, 0.9038], ["Hf", 0.4561, 0.279, 0.8189], ["O", 0.994, 0.7807, 0.7332], ["O", 0.6603, 0.8324, 0.6716], ["O", 0.6725, 0.8191, 0.9634], ["O", 0.6634, 0.4786, 0.9113], ["O", 0.1319, 0.334, 0.9032], ["O", 0.6529, 0.3364, 0.6722], ["O", 0.8437, 0.6765, 0.9633], ["Ta", 0.5034, 0.2975, 0.9305], ["Hf", 0.7043, 0.9915, 0.9344], ["Hf", 0.4634, 0.9889, 0.876], ["O", 0.2975, 0.8895, 0.9042], ["O", 0.6322, 0.3112, 0.7981], ["O", 0.8968, 0.5538, 0.8499], ["O", 0.4843, 0.4596, 0.7923], ["Hf", 0.6383, 0.4644, 0.703], ["Ta", 0.1009, 0.0873, 0.8184], ["O", 0.0673, 0.91, 0.8475], ["O", 0.6042, 0.7446, 0.7869], ["O", 0.332, 0.1817, 0.9602], ["Ta", 0.8491, 0.7779, 0.7575], ["O", 0.0016, 0.5178, 0.6728], ["O", 0.941, 0.2701, 0.7328], ["Hf", 0.4597, 0.5586, 0.7535], ["Hf", 0.8032, 0.2905, 0.8019], ["O", 0.8795, 0.3448, 0.9026], ["O", 0.6707, 0.6366, 0.7348], ["Hf", 0.1779, 0.5169, 0.9332], ["O", 0.4867, 0.9835, 0.6725], ["Hf", 0.3221, 0.4374, 0.8739], ["O", 0.4511, 0.0992, 0.8396], ["O", 0.7819, 0.6359, 0.7925], ["Hf", 0.8946, 0.0953, 0.7075], ["O", 0.1081, 0.9929, 0.9068], ["Hf", 0.3216, 0.9311, 0.8083], ["O", 0.3202, 0.1807, 0.6735], ["Hf", 0.9067, 0.9112, 0.8812], ["Ta", 0.593, 0.6208, 0.8231], ["O", 0.2725, 0.4487, 0.7289], ["O", 0.0173, 0.0206, 0.963], ["Hf", 0.948, 0.2482, 0.8739], ["O", 0.922, 0.0856, 0.9075], ["O", 0.5405, 0.9897, 0.96], ["Ta", 0.2741, 0.2903, 0.7024], ["O", 0.4546, 0.3658, 0.7285], ["O", 0.421, 0.6092, 0.8386], ["Hf", 0.9479, 0.7254, 0.8234], ["Ta", 0.5167, 0.8443, 0.6938], ["O", 0.3524, 0.8178, 0.8424], ["O", 0.0174, 0.4965, 0.9624], ["O", 0.4439, 0.9258, 0.7771], ["O", 0.8246, 0.6513, 0.6731], ["O", 0.837, 0.1531, 0.9621], ["O", 0.2768, 0.0947, 0.7979], ["Ta", 0.9752, 0.6518, 0.6973], ["O", 0.3485, 0.3097, 0.9087], ["O", 0.0159, 0.4376, 0.7922], ["O", 0.7211, 0.8197, 0.9069], ["O", 0.5225, 0.5024, 0.961], ["O", 0.8078, 0.2454, 0.844], ["O", 0.1717, 0.3415, 0.962], ["O", 0.132, 0.7319, 0.806], ["O", 0.8248, 0.9312, 0.744], ["O", 0.4747, 0.7441, 0.7328], ["O", 0.9547, 0.0757, 0.8482], ["O", 0.3534, 0.6863, 0.6725], ["O", 0.2548, 0.2423, 0.8424], ["O", 0.4995, 0.4931, 0.6734], ["Hf", 0.1355, 0.1741, 0.9312], ["O", 0.1592, 0.8325, 0.9625], ["Ta", 0.1188, 0.8229, 0.921], ["O", 0.6375, 0.313, 0.9624], ["O", 0.0778, 0.6277, 0.9092], ["O", 0.7526, 0.1021, 0.7862], ["Hf", 0.8639, 0.5139, 0.8938], ["Hf", 0.6241, 0.9277, 0.7638], ["O", 0.9792, 0.9017, 0.7917], ["O", 0.3537, 0.5866, 0.9032], ["O", 0.5067, 0.17, 0.9036], ["Hf", 0.6934, 0.6622, 0.9358], ["O", 0.6415, 0.0117, 0.8919], ["O", 0.6618, 0.0068, 0.7197], ["O", 0.9763, 0.0095, 0.6742], ["O", 0.0833, 0.2055, 0.7896], ["Hf", 0.2158, 0.5939, 0.8199], ["O", 0.1337, 0.8099, 0.6738], ["O", 0.8314, 0.1644, 0.6718], ["O", 0.1175, 0.1655, 0.7253], ["O", 0.1364, 0.4303, 0.8507], ["O", 0.5343, 0.451, 0.8501], ["O", 0.322, 0.6548, 0.9625]]}, "definitions": "The barrier for holes is the channel's valence edge less the insulator's, and that for electrons is the insulator's conduction edge less the channel's. By our own rule, the glass's valence edge passes over one filled level for every 20 anions, which in oxides usually puts it 0.2 to 0.7 eV under the highest, and with nitrogen can put it further. Its conduction edge passes over up to as many empty levels that are spread over fewer than ten atoms.", "run_times": ["r²SCAN and HSE06 on the channel's crystal (8 atoms): 8 s on 16 vCPUs (Intel Xeon).", "melt, quench and vibrations of the glass with PET-MAD, 6 runs (104 atoms): 1,465 to 3,469 s each on 4 vCPUs (AMD EPYC, Intel Xeon).", "r²SCAN relaxation of the glass in the DFT code, 6 runs (104 atoms): 164 to 480 s each on 16 vCPUs (AMD EPYC).", "levels of the glass in the DFT code, once with HSE06 and twice with dielectric-dependent PBE0, 6 runs (104 atoms): 425 to 805 s each on 16 vCPUs (AMD EPYC, Intel Xeon).", "melt and quench of the insulator on the channel with PET-MAD, 10 runs (265 atoms): 1,236 to 1,902 s each on 16 vCPUs (AMD EPYC).", "r²SCAN relaxation of the stack in the DFT code, 10 runs (361 atoms): 181 to 518 s each on 16 vCPUs (AMD EPYC)."]}